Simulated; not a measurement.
{"material": "amorphous SiO₂/largely crystalline HfO₂ with an oxide layer of 75% V and 25% Ta", "family": "dipole layers between amorphous silica and largely crystalline hafnia", "design": {"dopant": "Ta", "codopant": "V", "share": 75}, "added_cations_1e14_per_cm2": {"Ta": 1.81, "V": 5.44}, "method": "Learned potentials made this structure. NEP89 quenched the two films, and PET-MAD relaxed them, and then, with every mass set to 25 u, melted the middle of the stack at 5000 K, held it at 3200 K for 4.5 ps, cooled it to 1400 K in 9 ps and then to 100 K, and relaxed it. r²SCAN at 500 eV (PAW, Γ point, dipole correction) then relaxed it for up to 12 steps, towards 0.12 eV/Å. Atoms tagged 0 stayed where the potentials put them, and those tagged 2 moved as one body. The undoped stacks' and crystalline oxides' values were calculated beforehand in the DFT code, with the same PAW files. A threshold shift is the vacuum step of a blank, which is the same stack with a layer of HfO₂, less this stack's.", "check_against_measurements": "This method missed its check: for six elements, differences between mean shifts were 0.32 V off, where 0.25 was allowed and predicting no change gives 0.44. That supports a large change's direction, and not its size. The other quantities are unchecked. No measured shift was compared for V.", "limits": "There is no silicon channel, gate metal or fixed charge, and the layer was put at the interface by hand. The potentials have no explicit long-range electrostatics. PET-MAD's energies favour large dipoles more than r²SCAN's do, so it probably exaggerates differences between layers. The slab's free faces can set its gap. The melt's height is fixed by an assumed volume for each oxide, which the added thickness mostly repeats.", "note": "This is one small glass. Its step scatters from glass to glass by 0.6 to 1.2 V, depending on the layer, so only the mean of many is a prediction. A state's shares are as the DFT code divides it among the atoms, and another division would give other shares.", "zero_of_the_shifts": "The blank only adds HfO₂ to HfO₂, which should shift nothing, yet its vacuum step lies 0.26 ± 0.05 V from that of the stack with no layer, for an unknown cause. So the zero of these shifts is unsure by about that much, and those from the blank were mostly more negative than the measured ones.", "threshold_shift_of_all_cells_V": {"mean": -0.383, "standard_error": 0.068, "cells": 124, "mean_from_the_stack_with_no_layer": -0.123}, "r2SCAN": {"vacuum_step_hafnia_less_silica_eV": -1.373, "slab_gap_eV": 1.798, "highest_filled_state_shares": {"O": 0.95, "Si": 0.0, "Hf": 0.05, "Ta": 0.0, "V": 0.0}, "lowest_empty_state_shares": {"O": 0.23, "Si": 0.0, "Hf": 0.0, "Ta": 0.03, "V": 0.74}, "threshold_shift_V": 0.605, "largest_force_left_eV_per_angstrom": 0.113, "dopants": {"Ta": {"effective_coordination_number": 4.85, "oxygen_bond_angstrom": 1.925, "share_of_its_oxygens_on_Si": 0.0, "share_of_its_oxygens_on_Hf": 0.73}, "V": {"effective_coordination_number": 3.69, "oxygen_bond_angstrom": 1.705, "share_of_its_oxygens_on_Si": 0.1, "share_of_its_oxygens_on_Hf": 0.3}}, "Si_O_Si_bridges": 47, "oxygens_on_one_Si": 2, "O_O_bonds": 0}, "structure_from_the_learned_potentials": {"cell_angstrom": [10.5, 10.5, 30.0], "elements": "O Si Si O O Si Si O O Si O O O O O O Si Si O O O O O Si O O O O O Si O O Si Si Si O O O O O Si O Si O O Si O Si O O O O O O Si Si Si O Si O Si O O O O O Si Si Si O O O O O Hf O O O O O Hf O Hf O Hf O O O O Hf O O O O O Hf O Hf Hf O Hf O O Hf Hf O O O O Hf O O Hf O O Hf Hf O Hf Hf O Hf Hf O O O Hf O O O O Hf O Hf O O Hf Hf O O O O O O Ta O O O O O V V O V O O O V O V Ta O O O O O O O O O V O", "tags": "1000100101101101111100110000111110100111001011001001100111001011001001112222122121212212112222211222212112121122122112121111112121122112221111111111111111111111111111111111", "positions_angstrom": [[1.244, 6.384, 10.194], [0.858, 0.258, 6.55], [0.683, 7.931, 6.203], [0.767, 7.976, 7.833], [7.58, 2.147, 12.598], [5.648, 7.048, 6.457], [1.409, 3.101, 6.616], [4.118, 6.02, 12.678], [6.904, 7.275, 5.405], [3.795, 1.458, 10.842], [1.28, 10.297, 11.848], [8.52, 2.298, 8.078], [4.985, 2.039, 11.775], [9.317, 0.398, 11.871], [2.857, 6.079, 7.922], [3.797, 10.381, 11.157], [2.763, 6.797, 13.177], [6.466, 1.388, 11.688], [10.436, 8.174, 11.926], [2.144, 8.814, 9.91], [10.346, 3.455, 6.357], [1.143, 9.414, 5.669], [5.957, 8.067, 17.284], [10.322, 9.722, 11.416], [4.306, 6.373, 5.801], [8.108, 4.556, 6.856], [7.948, 8.412, 7.49], [8.141, 2.042, 5.605], [7.88, 8.064, 11.035], [7.803, 2.679, 9.466], [9.366, 5.916, 11.489], [1.342, 6.099, 12.743], [5.037, 6.556, 11.437], [8.178, 8.204, 5.869], [6.546, 9.005, 11.028], [1.36, 10.481, 8.073], [1.685, 6.778, 5.675], [3.966, 1.975, 9.272], [6.31, 9.401, 9.476], [2.8, 8.256, 12.472], [8.206, 0.493, 6.158], [6.148, 6.028, 7.605], [9.099, 2.03, 11.976], [6.993, 0.261, 7.253], [5.115, 8.51, 14.63], [2.547, 9.396, 11.378], [1.627, 2.932, 8.203], [8.802, 3.104, 6.682], [10.11, 9.561, 9.801], [5.395, 8.51, 7.186], [6.852, 3.969, 9.108], [9.031, 2.833, 10.553], [4.055, 6.585, 10.144], [9.749, 0.4, 6.673], [2.838, 5.842, 6.328], [2.604, 2.896, 9.47], [7.99, 6.452, 10.773], [6.519, 5.846, 11.257], [6.639, 9.308, 7.922], [1.596, 1.596, 5.982], [0.342, 6.624, 11.561], [2.412, 4.269, 6.043], [5.376, 8.114, 11.654], [6.872, 1.546, 10.11], [9.667, 7.594, 5.679], [8.064, 9.692, 5.164], [2.7, 5.943, 9.531], [0.899, 9.18, 8.924], [7.376, 5.182, 8.174], [8.231, 6.11, 9.195], [10.233, 2.712, 12.897], [2.883, 4.398, 9.899], [4.621, 6.542, 23.025], [4.291, 8.292, 24.836], [3.142, 10.042, 24.41], [7.099, 4.792, 24.79], [5.896, 4.962, 21.195], [9.544, 8.295, 24.833], [7.142, 10.045, 22.83], [9.257, 0.106, 17.34], [0.478, 1.292, 23.303], [3.166, 8.162, 17.505], [5.735, 4.791, 23.311], [7.429, 9.968, 15.353], [3.145, 3.042, 24.407], [1.847, 4.797, 24.786], [1.072, 8.78, 16.308], [7.148, 6.536, 22.828], [0.784, 8.368, 21.238], [7.232, 9.916, 20.703], [4.618, 3.042, 23.017], [4.617, 10.045, 23.025], [9.869, 6.546, 23.02], [1.846, 1.292, 24.776], [9.543, 4.797, 24.836], [2.171, 10.082, 20.771], [3.31, 8.468, 20.715], [8.398, 6.542, 24.413], [5.733, 1.294, 23.315], [9.541, 1.288, 24.831], [8.396, 3.043, 24.418], [3.35, 1.224, 20.996], [1.893, 3.046, 22.824], [2.157, 3.07, 20.729], [4.728, 4.758, 19.548], [7.148, 3.043, 22.832], [3.85, 6.558, 19.395], [9.869, 3.046, 23.028], [5.946, 8.224, 20.883], [7.487, 6.452, 17.282], [9.862, 10.042, 23.015], [7.102, 8.292, 24.782], [10.292, 4.92, 19.278], [1.893, 10.039, 22.823], [1.897, 6.542, 22.823], [10.393, 1.224, 19.037], [7.278, 6.41, 20.76], [4.287, 1.297, 24.836], [4.664, 8.42, 19.069], [3.145, 6.541, 24.411], [9.029, 10.34, 19.881], [4.862, 1.353, 19.579], [2.252, 6.614, 20.753], [3.332, 0.163, 15.984], [8.761, 5.224, 20.386], [0.795, 4.79, 21.135], [0.484, 4.796, 23.309], [6.387, 6.052, 18.92], [1.85, 8.294, 24.78], [0.811, 3.157, 19.167], [0.753, 6.691, 19.356], [8.396, 10.042, 24.412], [7.099, 1.296, 24.791], [9.937, 8.411, 19.623], [8.46, 8.128, 20.923], [4.289, 4.788, 24.83], [0.482, 8.296, 23.305], [5.731, 8.293, 23.311], [3.499, 10.3, 18.843], [0.969, 9.762, 19.069], [8.785, 4.81, 17.677], [0.752, 1.265, 20.964], [1.236, 6.062, 16.894], [8.813, 2.441, 18.874], [7.625, 3.261, 17.726], [4.058, 3.646, 14.878], [6.066, 1.116, 21.143], [1.189, 1.135, 17.427], [6.004, 10.12, 19.088], [2.756, 6.918, 14.79], [6.36, 8.512, 15.596], [0.524, 2.182, 14.396], [6.137, 3.063, 18.862], [4.847, 3.885, 16.345], [6.59, 10.304, 11.965], [6.541, 4.535, 16.489], [3.669, 2.999, 19.338], [3.838, 1.685, 15.104], [4.033, 4.834, 17.417], [8.626, 0.556, 15.913], [2.176, 10.071, 17.298], [9.972, 0.771, 14.826], [7.378, 7.146, 15.361], [0.315, 3.294, 15.493], [4.715, 2.204, 16.767], [3.244, 4.804, 20.988], [8.835, 7.504, 18.209], [2.289, 2.142, 10.915], [2.223, 1.797, 14.237], [4.968, 1.113, 14.192], [2.066, 7.31, 16.356], [7.781, 2.057, 16.273]]}, "structure_after_r2SCAN": {"cell_angstrom": [10.5, 10.5, 30.0], "elements": "O Si Si O O Si Si O O Si O O O O O O Si Si O O O O O Si O O O O O Si O O Si Si Si O O O O O Si O Si O O Si O Si O O O O O O Si Si Si O Si O Si O O O O O Si Si Si O O O O O Hf O O O O O Hf O Hf O Hf O O O O Hf O O O O O Hf O Hf Hf O Hf O O Hf Hf O O O O Hf O O Hf O O Hf Hf O Hf Hf O Hf Hf O O O Hf O O O O Hf O Hf O O Hf Hf O O O O O O Ta O O O O O V V O V O O O V O V Ta O O O O O O O O O V O", "tags": "1000100101101101111100110000111110100111001011001001100111001011001001112222122121212212112222211222212112121122122112121111112121122112221111111111111111111111111111111111", "positions_angstrom": [[1.247, 6.363, 10.19], [0.858, 0.258, 6.55], [0.683, 7.931, 6.203], [0.767, 7.976, 7.833], [7.564, 2.115, 12.605], [5.648, 7.048, 6.457], [1.409, 3.101, 6.616], [4.12, 6.0, 12.682], [6.904, 7.275, 5.405], [3.778, 1.442, 10.85], [1.267, 10.272, 11.866], [8.52, 2.298, 8.078], [4.965, 2.009, 11.801], [9.294, 0.35, 11.884], [2.857, 6.079, 7.922], [3.78, 10.365, 11.156], [2.766, 6.773, 13.188], [6.449, 1.372, 11.685], [10.435, 8.144, 11.929], [2.132, 8.802, 9.922], [10.346, 3.455, 6.357], [1.143, 9.414, 5.669], [5.974, 7.86, 17.487], [10.315, 9.691, 11.424], [4.306, 6.373, 5.801], [8.108, 4.556, 6.856], [7.948, 8.412, 7.49], [8.141, 2.042, 5.605], [7.882, 8.049, 11.046], [7.803, 2.676, 9.471], [9.368, 5.894, 11.489], [1.349, 6.078, 12.74], [5.038, 6.538, 11.441], [8.178, 8.204, 5.869], [6.544, 8.985, 11.03], [1.36, 10.481, 8.073], [1.685, 6.778, 5.675], [3.973, 1.966, 9.286], [6.318, 9.386, 9.48], [2.801, 8.24, 12.491], [8.206, 0.493, 6.158], [6.148, 6.028, 7.605], [9.083, 1.98, 11.995], [6.993, 0.261, 7.253], [5.17, 8.306, 14.828], [2.537, 9.376, 11.393], [1.627, 2.932, 8.203], [8.802, 3.104, 6.682], [10.111, 9.549, 9.807], [5.395, 8.51, 7.186], [6.852, 3.969, 9.108], [9.026, 2.798, 10.577], [4.055, 6.576, 10.15], [9.749, 0.4, 6.673], [2.838, 5.842, 6.328], [2.61, 2.885, 9.466], [7.993, 6.439, 10.778], [6.524, 5.832, 11.26], [6.639, 9.308, 7.922], [1.596, 1.596, 5.982], [0.348, 6.598, 11.559], [2.412, 4.269, 6.043], [5.377, 8.095, 11.663], [6.854, 1.553, 10.11], [9.667, 7.594, 5.679], [8.064, 9.692, 5.164], [2.706, 5.928, 9.529], [0.899, 9.18, 8.924], [7.376, 5.182, 8.174], [8.234, 6.106, 9.197], [10.211, 2.611, 12.961], [2.895, 4.384, 9.899], [4.596, 6.266, 23.267], [4.266, 8.016, 25.078], [3.118, 9.766, 24.652], [7.075, 4.516, 25.032], [5.832, 4.709, 21.414], [9.52, 8.019, 25.075], [7.118, 9.77, 23.072], [9.293, -0.097, 17.516], [0.454, 1.017, 23.545], [3.202, 7.997, 17.631], [5.711, 4.516, 23.553], [7.475, 9.769, 15.541], [3.121, 2.766, 24.649], [1.823, 4.522, 25.028], [1.131, 8.717, 16.411], [7.124, 6.26, 23.07], [0.765, 8.094, 21.456], [7.214, 9.641, 20.95], [4.594, 2.766, 23.259], [4.592, 9.769, 23.267], [9.845, 6.27, 23.262], [1.822, 1.017, 25.018], [9.519, 4.522, 25.078], [2.137, 9.824, 21.009], [3.28, 8.214, 20.916], [8.374, 6.267, 24.655], [5.709, 1.019, 23.557], [9.517, 1.012, 25.073], [8.372, 2.768, 24.66], [3.332, 0.96, 21.246], [1.868, 2.77, 23.066], [2.143, 2.799, 20.978], [4.688, 4.522, 19.764], [7.124, 2.767, 23.074], [3.78, 6.315, 19.578], [9.844, 2.771, 23.27], [5.911, 7.968, 21.136], [7.476, 6.237, 17.499], [9.838, 9.767, 23.257], [7.078, 8.016, 25.024], [10.215, 4.62, 19.607], [1.868, 9.764, 23.065], [1.873, 6.266, 23.065], [10.362, 0.966, 19.269], [7.216, 6.16, 21.006], [4.263, 1.021, 25.078], [4.629, 8.167, 19.283], [3.121, 6.266, 24.653], [9.004, 10.074, 20.098], [4.856, 1.097, 19.849], [2.203, 6.361, 20.969], [3.333, 0.089, 16.203], [8.68, 4.937, 20.689], [0.755, 4.517, 21.401], [0.459, 4.521, 23.551], [6.346, 5.851, 19.143], [1.825, 8.019, 25.022], [0.775, 2.887, 19.444], [0.689, 6.376, 19.572], [8.372, 9.766, 24.654], [7.075, 1.021, 25.033], [9.919, 8.154, 19.838], [8.439, 7.858, 21.128], [4.265, 4.512, 25.072], [0.458, 8.02, 23.547], [5.707, 8.018, 23.553], [3.491, 10.073, 19.073], [0.955, 9.511, 19.265], [8.748, 4.584, 17.964], [0.728, 0.981, 21.204], [1.279, 6.029, 16.957], [8.784, 2.185, 19.08], [7.598, 3.035, 17.952], [4.031, 3.49, 15.022], [6.061, 0.852, 21.391], [1.19, 0.967, 17.688], [5.984, 9.858, 19.338], [2.759, 6.862, 14.804], [6.406, 8.308, 15.81], [0.508, 2.063, 14.456], [6.115, 2.811, 19.085], [4.846, 3.712, 16.496], [6.573, 10.29, 11.958], [6.545, 4.327, 16.691], [3.653, 2.738, 19.572], [3.808, 1.558, 15.208], [4.023, 4.592, 17.616], [8.663, 0.372, 16.092], [2.199, 9.934, 17.506], [9.98, 0.676, 14.975], [7.41, 6.936, 15.582], [0.337, 3.194, 15.536], [4.773, 2.041, 16.86], [3.192, 4.558, 21.187], [8.821, 7.292, 18.404], [2.274, 2.129, 10.906], [2.205, 1.635, 14.335], [4.9, 0.972, 14.257], [2.118, 7.247, 16.405], [7.817, 1.854, 16.478]]}, "run_times": ["melt and quench of 2 cells with the learned potential PET-MAD, 64 runs (172 atoms): 4,335 to 5,712 s each on 4 vCPUs (AMD EPYC).", "r²SCAN relaxation, 128 runs (172 atoms): 114 to 1,247 s each on 16 vCPUs (AMD EPYC, Intel Xeon).", "HSE06 single point, 4 runs (172 atoms): 740 to 2,369 s each on 16 vCPUs (AMD EPYC, Intel Xeon)."]}